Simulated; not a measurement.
{"formula": "ScRu", "space_group": "Imma", "property": "relaxed structure and formation energy", "method": {"name": "r²SCAN", "program": "dft", "known_error": "On alloys and other crystals with few anions or none in our tests, it missed measured formation enthalpies by 0.05 eV per atom and volumes by 1.5% on average. Its competing phases and elements may have used any of our builds. Put on one zero, their energies agreed within 0.13 meV per atom in nine of ten, but about one magnetic run in fifty ended in another state."}, "notes": ["A learned potential took the relaxation's first steps, and DFT finished it. No distortion of lower symmetry was looked for, except any that an order of spins or orbitals brings, so the crystal may be unstable against one.", "The hull is built from a list of measured and predicted phases of these elements, in the same method. Most of those were relaxed by a learned potential and then loosely by DFT, which in a few left the potential's cell as it was.", "In our tests the cohesive energies of 22 transition metals missed by 0.4 eV per atom on average, and a compound carries its elements' errors in proportion.", "The states at the Fermi level are averaged over about 0.1 eV.", "The formation energy is relative to hcp Sc (ferromagnetic in r²SCAN, unlike the real metal; the moments lower that metal by about 40 meV per Sc atom) and hcp Ru."], "values": {"formation_energy_eV_per_atom": -0.462, "energy_above_hull_meV_per_atom": 97, "cohesive_energy_eV_per_atom": 5.62, "band_gap_eV": 0.0, "states_at_fermi_level_per_eV_per_atom": 0.53, "unenhanced_sommerfeld_coefficient_mJ_per_K2_per_mol_of_atoms": 1.24, "density_g_per_cm3": 7.3, "volume_Å3_per_atom": 16.6, "magnetic_order": "none", "dimensions_of_bonding": 3, "is_polar": false, "nearest_neighbours_Å": {"Sc–Ru": 2.71}, "neighbours": {"Sc": "8 Ru (4 at 2.71, 2 at 2.87 and 2 at 3.24 Å) and 6 Sc (2 at 3.06, 2 at 3.07 and 2 at 3.18 Å)", "Ru": "8 Sc (4 at 2.71, 2 at 2.87 and 2 at 3.24 Å) and 4 Ru (2 at 2.71 and 2 at 3.18 Å)"}, "lowest_mixture_of_other_formulas": [{"formula": "Sc5Ru4", "space_group": "I4/mmm", "share_of_atoms": 0.75, "formation_energy_eV_per_atom": -0.565, "structure_is_from": "our own calculations"}, {"formula": "ScRu2", "space_group": "P6_3/mmc", "share_of_atoms": 0.25, "formation_energy_eV_per_atom": -0.404, "structure_is_from": "the Materials Project"}], "energy_above_that_mixture_meV_per_atom": 63}, "measured": ["Measured on RuSc (B2, Pm-3m): density 7.4 g/cm³.", "Measured on ScRu (Pm-3m): formation enthalpy -89 kJ/mol (give or take 0.023, by direct synthesis calorimetry).", "Measured on ScRu (Pm-3m): formation enthalpy -89 kJ/mol (powder, direct synthesis calorimetry).", "Measured on ScRu (Pm-3m): volume 16.43 Å³/atom (diffraction)."], "structure": {"cell": {"a": 3.183, "b": 4.356, "c": 9.577}, "sites": [["Sc", "4e", 0, 0.25, 0.1133], ["Ru", "4e", 0, 0.25, 0.6356]], "relaxed_in": "r²SCAN", "before_relaxation": {"source": "a calculated one from the Alexandria database", "space_group": "Imma", "cell": {"a": 3.207, "b": 4.373, "c": 9.601}, "sites": [["Sc", "4e", 0, 0.25, 0.114], ["Ru", "4e", 0, 0.25, 0.635]]}}, "notes_on_the_results": {"notes": ["The crystal lies 97 meV per atom above another structure of this formula, a measured one (COD 1523180) in space group Pm-3m. That structure has a formation energy of −0.559 eV per atom and 16.3 Å³ per atom, and is listed with 2 atoms in its primitive cell. On its own mesh of k-points, that structure's gap is zero in r²SCAN.", "No lower state came from starting with parallel spins."]}, "run_times": {"relaxation_and_ground_state": ["The learned potential PET-MAD, first guess at the structure, which DFT may not use (4 atoms): 9 s on 4 vCPUs (AMD EPYC).", "r²SCAN single point, 4 runs (4 atoms): from 8 s (480 k-points, light settings) to 16 s (480 k-points, spin-polarised, light settings) on 4 vCPUs (Intel Xeon), summing to 46 s.", "r²SCAN relaxation (4 atoms, 560 k-points, 6 steps): 21 s on 4 vCPUs (Intel Xeon).", "r²SCAN relaxation (4 atoms, 3,087 k-points, 5 steps): 31 s on 16 vCPUs (Intel Xeon).", "r²SCAN single point with band energies (4 atoms, 648 k-points, bands at 478 k-points): 20 s on 4 vCPUs (Intel Xeon).", "Together these used 15 vCPU-minutes."]}}